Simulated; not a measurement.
{"formula": "Ag2CuF4", "space_group": "I4/mmm", "property": "magnetic ground state among collinear orders", "method": {"name": "r²SCAN+U (U = 3 eV on Cu)", "program": "dft", "known_error": "It can choose the wrong order, or give one to a crystal that really has none, and on three antiferromagnets of divalent Cu in our tests, r²SCAN with a U made the strongest coupling 1.3 to 1.9 times the measured one. Its competing phases and elements may have used any of our builds. Put on one zero, their energies agreed within 0.13 meV per atom in nine of ten, but about one magnetic run in fifty ended in another state."}, "notes": ["The moments are spins alone, and a site's is that within a sphere whose radius is about 0.4 of its atom's shortest bond.", "A label such as F2 counts that element's sites, in the structure's order.", "In our tests on five chlorides and bromides, the gap in r²SCAN with a U was up to 1.5 eV too narrow. We have tested no fluoride, whose gap may be several eV too narrow.", "Where Cu is beyond divalent, the gap and the moments can be false: r²SCAN with a U gave both to LaCuO₃, whose films are paramagnetic metals (Wang et al., arXiv:2504.07369, 2025)."], "caution": "Some of these results are doubtful; see the notes after them.", "values": {"magnetic_order": "antiferromagnetic", "kind_of_order_is_decided_in_this_method": true, "net_moment_μB_per_formula_unit": 0.0, "site_moments_μB": {"Cu": [0.79, -0.79], "F2": [0.05, -0.05]}, "list_of_orders": [{"order": "the ground state's order (spins opposed in all of the Cu–Cu pairs at 4.10 Å and half at 6.43 Å)", "energy_meV_per_magnetic_atom": -6.5}, {"order": "spins opposed in half of the Cu–Cu pairs at 4.10 Å and half at 6.43 Å", "energy_meV_per_magnetic_atom": -4.7}, {"order": "parallel spins", "energy_meV_per_magnetic_atom": 0}, {"order": "spins opposed in none of the Cu–Cu pairs at 4.10 Å and all at 6.43 Å", "energy_meV_per_magnetic_atom": 0.2}]}, "structure": {"cell": {"a": 4.101, "c": 11.484}, "sites": [["Ag", "4e", 0, 0, 0.3619], ["Cu", "2a", 0, 0, 0], ["F", "4c", 0, 0.5, 0], ["F", "4e", 0, 0, 0.1646]], "relaxed_in": "r²SCAN+U (U = 3 eV on Cu)", "starting_structure": "a calculated one from the Alexandria database"}, "ground_state": {"method": "r²SCAN+U", "program": "dft", "energy_above_hull_meV_per_atom": 57}, "notes_on_the_results": {"notes": ["By their coarse meshes of k-points, the list's energies can be several meV off.", "The crystal lies 57 meV per atom above another structure of this formula, one from our own calculations in space group P2_1/c.", "Spins are opposed in all of the Cu–Cu pairs at 4.10 Å and in none at 5.80 Å. The spins form alternating (110) layers, 2.9 Å apart. The pairs that F bridges at over 140° are Cu–F–Cu at 4.10 Å (180°), all opposed.", "This is the lowest state found from five collinear starts. The list's distances and energies, per Cu, are from rougher runs with fewer k-points, on the structure relaxed from parallel spins. With the full k-points, and relaxed only where that promised a gain, this state lies 6.5 meV per Cu below parallel spins. Relaxing this order promised next to no gain, so its structure is the one to which the parallel start relaxed. The list leaves out the state without moments, which lies at +795.", "The electrons with a U may settle in several states, and this is the lowest that a search found in this cell."]}}